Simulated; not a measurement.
{"material": "amorphous Si₇₇K₂₃ oxide", "nominal_atomic_percent": {"K": 8.66, "O": 62.34, "Si": 29.0}, "how_its_cells_were_made": "The learned potential PET-MAD-S 1.6 cooled 6 melts of about 100 atoms (starting temperature 4000 to 4400 K) at 89 to 98 K/ps, with its pressure corrected to DFT's, to 45% of their starting temperature, and then to 300 K in a few ps. VASP, in r²SCAN+rVV10 without spin, then relaxed each glass's atoms and volume at 0 K. Springs kept the hot anions from pairing. So fast a quench leaves more disorder than a real glass has, and the composition may really crystallise or unmix.", "cell": "Number 5 of 6. One cell's values scatter about the glass's.", "atoms_in_the_cell": {"K": 10, "O": 63, "Si": 29}, "structure": {"method": "A learned potential's quench, last relaxed in r²SCAN+rVV10 by our DFT code.", "cubic_cell_side_angstrom": 11.939, "positions_angstrom": {"K": [[8.51, 1.64, 8.09], [6.9, 4.07, 4.86], [5.32, 0.45, 4.58], [7.87, 2.87, 1.03], [4.29, 1.84, 1.45], [9.59, 7.94, 9.87], [11.57, 10.39, 6.7], [1.14, 2.65, 1.49], [10.25, 0.49, 0.15], [6.04, 9.84, 0.16]], "O": [[1.47, 4.38, 6.4], [2.45, 10.25, 7.7], [10.48, 2.52, 1.72], [9.39, 2.43, 10.55], [1.87, 3.0, 8.57], [9.38, 6.63, 4.67], [3.97, 7.48, 3.6], [11.92, 2.21, 6.83], [4.81, 6.24, 1.4], [2.61, 10.72, 10.36], [8.53, 11.87, 3.64], [6.47, 4.28, 10.87], [6.58, 7.8, 2.38], [11.6, 8.84, 8.63], [1.09, 6.94, 7.34], [0.04, 6.26, 4.65], [6.79, 9.27, 7.65], [7.21, 6.44, 9.52], [0.62, 0.38, 5.07], [6.78, 6.77, 6.83], [5.96, 4.69, 8.3], [0.24, 7.72, 2.47], [8.91, 2.53, 3.93], [1.67, 8.32, 4.62], [7.39, 1.34, 5.72], [10.0, 0.84, 5.64], [3.79, 0.76, 9.09], [10.44, 4.71, 6.12], [2.96, 5.36, 8.29], [8.77, 8.65, 6.17], [4.11, 3.62, 9.91], [11.51, 2.54, 4.19], [2.93, 11.35, 5.28], [2.64, 7.89, 1.24], [2.31, 1.22, 11.53], [2.46, 1.9, 6.14], [2.17, 8.25, 9.4], [7.13, 6.54, 0.21], [3.81, 8.9, 5.86], [2.71, 1.37, 3.51], [4.89, 10.95, 6.91], [4.55, 9.49, 9.08], [1.95, 4.73, 10.65], [10.34, 4.63, 3.38], [6.48, 1.0, 2.34], [6.96, 5.04, 2.46], [4.84, 0.29, 11.15], [0.53, 6.32, 0.31], [6.13, 2.14, 9.41], [6.5, 10.36, 2.95], [0.16, 6.48, 9.71], [6.3, 11.51, 9.02], [8.1, 4.31, 7.33], [3.1, 6.35, 5.79], [8.64, 8.89, 3.54], [6.48, 8.6, 4.98], [9.07, 6.35, 7.91], [2.24, 5.83, 2.35], [8.98, 5.08, 10.86], [11.39, 4.25, 11.07], [11.01, 8.72, 4.67], [8.12, 11.23, 1.0], [10.36, 4.12, 8.71]], "Si": [[2.71, 4.16, 9.35], [2.13, 5.76, 6.95], [0.27, 7.76, 4.1], [5.68, 3.73, 9.55], [7.46, 11.69, 2.36], [9.99, 3.86, 10.32], [8.59, 1.12, 4.74], [5.65, 10.28, 8.17], [3.56, 6.84, 2.17], [9.46, 8.24, 4.75], [11.45, 1.51, 5.42], [7.02, 8.92, 3.45], [2.2, 0.84, 4.88], [7.34, 5.72, 7.99], [7.18, 8.28, 6.41], [1.31, 6.95, 1.53], [10.29, 3.01, 3.18], [3.15, 7.74, 4.97], [0.51, 5.44, 10.88], [10.55, 5.5, 4.71], [9.63, 4.89, 7.51], [2.9, 9.66, 9.17], [7.44, 5.59, 10.88], [1.47, 2.87, 6.99], [3.45, 10.37, 6.42], [3.17, 0.32, 10.61], [0.73, 7.71, 8.76], [5.33, 0.75, 9.64], [6.46, 6.3, 1.71]]}}, "density": {"method": "The volume that VASP's r²SCAN+rVV10 gave after the learned potential's quench.", "known_error": "It was 4% from the measured density (root mean square) in 45 oxide glasses and dense films.", "g_per_cm3": 2.16}, "thermal_conductivity": {"method": "Calculated by the harmonic theory of Allen and Feldman, in r²SCAN+rVV10 without spin, by our plane-wave PAW DFT code. That relaxed the cell's atoms again at its volume, to 0.003 eV/Å, and found its force constants by perturbation theory, at 500 eV and Γ. They were interpolated to 4×4×4 wavevectors, with the long-ranged forces of the Born charges. A mode's diffusivity sums its couplings to the others by the heat flux, and we gave that sum's delta function a Gaussian's standard deviation of 1.3 meV, which is four spacings of the lower half of the modes. The modes have Bose–Einstein statistics, and the structure is frozen at every temperature. Anharmonicity, the long free paths of sound waves, any electrons' heat and a film's interfaces are left out.", "known_error": "It usually reads low, and it failed its check on films. For about 55 bulk oxide glasses at room temperature, it gave a median 0.8 of the measured value, and 0.65 to 1.1 for eight in ten. About a quarter of those were measured as diffusivities, which we multiplied by our own heat capacities. For 19 oxide and nitride films the median was 0.8 too, but that range was 0.5 to 1.6, and it predicted the changes between one laboratory's films no better than assuming none. In–Zn and In–Ga–Zn oxides read 0.45 to 0.75, and no oxide of Hf or Zr could be checked. Other temperatures are nearly unchecked, and the cold values can be much lower still, as Si₃N₄'s was at 100 K.", "at_300_k_w_per_m_k": 0.606, "along_x_y_and_z_at_300_k_w_per_m_k": [0.6, 0.644, 0.574], "by_temperature_w_per_m_k": {"100 K": 0.336, "150 K": 0.44, "200 K": 0.513, "250 K": 0.566, "300 K": 0.606, "400 K": 0.663, "500 K": 0.699, "600 K": 0.723}}, "dielectric_response": {"method": "Perturbation theory in r²SCAN+rVV10 by our DFT code, on a shifted 2×2×2 mesh, with the ions' part from the harmonic modes at Γ. One soft mode can dominate that part in a cell.", "known_error": "These weren't themselves checked against measurements. In 356 oxide cells both constants were a median 2% above those of a method in VASP, whose static constant erred by about 25% against measured oxides. That one was 1.6 to 1.8 times too high for five of nine films with much La or Zr, and only 0.4 to 0.6 of the four highest measured constants, those of Nb₂O₅, SrTa₂O₆, LaLuO₃ and a bismuth borate.", "electronic_dielectric_constant": 2.1, "static_dielectric_constant": 4.58, "mean_born_charges_e": {"K": 1.15, "O": -1.55, "Si": 2.98}}, "run_times": ["r²SCAN+rVV10 relaxation, perturbation theory with a field and Allen–Feldman sums in our DFT code (102 atoms): 540 s on 16 vCPUs (AMD EPYC)."]}